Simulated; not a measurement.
{"material": "amorphous SiO₂/largely crystalline HfO₂ with an oxide layer of 75% In and 25% Ge", "family": "dipole layers between amorphous silica and largely crystalline hafnia", "design": {"dopant": "Ge", "codopant": "In", "share": 75}, "added_cations_1e14_per_cm2": {"Ge": 1.81, "In": 5.44}, "method": "Learned potentials made this structure. NEP89 quenched the two films, and PET-MAD relaxed them, and then, with every mass set to 25 u, melted the middle of the stack at 5000 K, held it at 3200 K for 4.5 ps, cooled it to 1400 K in 9 ps and then to 100 K, and relaxed it. r²SCAN at 500 eV (PAW, Γ point, dipole correction) then relaxed it for up to 12 steps, towards 0.12 eV/Å. Atoms tagged 0 stayed where the potentials put them, and those tagged 2 moved as one body. The undoped stacks' and crystalline oxides' values were calculated beforehand in the DFT code, with the same PAW files. A threshold shift is the vacuum step of a blank, which is the same stack with a layer of HfO₂, less this stack's.", "check_against_measurements": "This method missed its check: for six elements, differences between mean shifts were 0.32 V off, where 0.25 was allowed and predicting no change gives 0.44. That supports a large change's direction, and not its size. The other quantities are unchecked. No measured shift was compared for Ge. No measured shift was compared for In.", "limits": "There is no silicon channel, gate metal or fixed charge, and the layer was put at the interface by hand. The potentials have no explicit long-range electrostatics. PET-MAD's energies favour large dipoles more than r²SCAN's do, so it probably exaggerates differences between layers. The slab's free faces can set its gap. The melt's height is fixed by an assumed volume for each oxide, which the added thickness mostly repeats.", "note": "This is one small glass. Its step scatters from glass to glass by 0.6 to 1.2 V, depending on the layer, so only the mean of many is a prediction. A state's shares are as the DFT code divides it among the atoms, and another division would give other shares.", "zero_of_the_shifts": "The blank only adds HfO₂ to HfO₂, which should shift nothing, yet its vacuum step lies 0.26 ± 0.05 V from that of the stack with no layer, for an unknown cause. So the zero of these shifts is unsure by about that much, and those from the blank were mostly more negative than the measured ones. This layer's mean shift is negative from the blank and positive from the stack with no layer, so the calculation doesn't show which way it moves a threshold.", "threshold_shift_of_all_cells_V": {"mean": -0.143, "standard_error": 0.076, "cells": 127, "mean_from_the_stack_with_no_layer": 0.118}, "r2SCAN": {"vacuum_step_hafnia_less_silica_eV": -1.539, "slab_gap_eV": 3.182, "highest_filled_state_shares": {"Si": 0.0, "O": 0.95, "Hf": 0.05, "In": 0.0, "Ge": 0.0}, "lowest_empty_state_shares": {"Si": 0.03, "O": 0.54, "Hf": 0.04, "In": 0.34, "Ge": 0.05}, "threshold_shift_V": 0.059, "largest_force_left_eV_per_angstrom": 0.298, "dopants": {"Ge": {"effective_coordination_number": 3.99, "oxygen_bond_angstrom": 1.767, "share_of_its_oxygens_on_Si": 0.12, "share_of_its_oxygens_on_Hf": 0.5}, "In": {"effective_coordination_number": 4.78, "oxygen_bond_angstrom": 2.131, "share_of_its_oxygens_on_Si": 0.41, "share_of_its_oxygens_on_Hf": 0.55}}, "Si_O_Si_bridges": 43, "oxygens_on_one_Si": 10, "O_O_bonds": 0}, "structure_from_the_learned_potentials": {"cell_angstrom": [10.5, 10.5, 29.0], "elements": "Si O Si O O O O O O Si O O Si O O O Si O O O Si O O O Si O O O O O Si O Si Si Si Si Si Si O O O O O Si Si O O O Si O O Si O Si Si O O Si O Si O O O O Si O O O O O Si O O Hf O O O O O O O O Hf Hf O Hf O O Hf O O O O O O O O O Hf Hf Hf Hf Hf Hf Hf O Hf O O O O O Hf Hf Hf Hf O O O Hf O O O Hf O O O Hf O O O O O Hf Hf O O O O Hf O Hf O O O O O In O O In O O O O O In O In O O Ge In In Ge", "tags": "001010011000010001111111000001010000111000110110110101100110010001101110211221221112112121212112221212111221111211212211222211222212122112121221111111111111111111111", "positions_angstrom": [[4.132, 8.754, 5.946], [2.688, 8.373, 5.244], [2.591, 6.892, 14.847], [7.721, 10.191, 6.307], [8.831, 7.186, 14.53], [3.812, 10.216, 6.554], [1.936, 1.716, 6.064], [4.083, 2.849, 10.235], [3.508, 8.302, 11.89], [5.612, 3.394, 6.658], [0.353, 2.418, 8.154], [10.269, 0.332, 6.66], [8.254, 7.881, 8.482], [9.323, 2.853, 10.379], [8.756, 3.938, 7.916], [3.432, 5.638, 8.364], [9.342, 2.672, 8.748], [1.909, 1.643, 10.788], [4.019, 5.695, 11.755], [6.388, 1.734, 10.202], [5.599, 5.441, 12.006], [6.332, 6.93, 11.942], [7.885, 1.477, 12.233], [1.932, 6.529, 10.484], [0.407, 1.832, 6.616], [3.043, 1.366, 8.334], [9.001, 9.326, 8.464], [4.945, 4.82, 6.235], [0.233, 7.231, 5.566], [2.095, 6.7, 13.301], [9.237, 6.753, 6.004], [3.558, 8.131, 9.373], [8.638, 3.799, 6.29], [2.546, 6.866, 8.989], [3.883, 5.871, 6.809], [1.753, 7.31, 6.092], [2.859, 6.798, 11.856], [6.53, 0.782, 11.538], [1.629, 9.574, 10.594], [9.83, 2.774, 5.789], [2.514, 5.866, 5.914], [5.71, 3.415, 8.262], [7.88, 6.538, 18.259], [1.246, 0.354, 11.544], [7.04, 8.724, 6.088], [6.112, 4.399, 10.819], [1.855, 0.14, 13.0], [8.46, 1.379, 8.27], [5.627, 3.145, 9.867], [10.169, 0.66, 11.551], [4.424, 7.41, 6.834], [8.597, 8.619, 13.873], [5.634, 8.903, 5.284], [7.285, 8.142, 11.343], [9.361, 2.032, 11.819], [9.16, 6.843, 7.627], [8.917, 5.226, 5.576], [3.258, 1.505, 9.926], [7.847, 7.493, 9.968], [3.354, 1.25, 6.765], [6.888, 8.104, 7.61], [7.238, 9.425, 14.347], [7.098, 3.296, 5.993], [4.581, 2.198, 6.254], [8.854, 0.055, 7.42], [9.954, 2.864, 13.125], [4.008, 0.101, 10.392], [1.863, 7.658, 7.711], [8.576, 8.378, 12.28], [6.632, 9.661, 11.191], [3.223, 9.186, 10.541], [8.114, 7.74, 5.341], [9.135, 1.452, 23.701], [6.527, 1.43, 18.35], [2.21, 1.307, 15.796], [6.326, 1.449, 23.752], [9.136, 4.954, 23.699], [5.696, 6.555, 19.432], [1.396, 3.2, 21.94], [3.891, 8.45, 23.703], [1.816, 3.236, 17.865], [10.309, 1.442, 19.108], [1.134, 8.404, 17.704], [10.43, 10.198, 23.328], [7.985, 4.904, 20.141], [3.579, 3.231, 19.298], [3.886, 1.456, 23.697], [10.353, 4.831, 19.068], [7.763, 1.451, 22.229], [5.591, 3.089, 19.322], [3.927, 6.699, 21.743], [4.579, 2.833, 15.285], [9.142, 8.452, 23.702], [7.808, 3.186, 14.884], [5.727, 10.284, 19.297], [3.883, 4.954, 23.703], [6.325, 4.95, 23.753], [3.921, 3.207, 21.743], [6.443, 4.844, 18.518], [5.18, 6.7, 23.328], [6.442, 8.362, 18.585], [2.515, 4.952, 22.227], [9.158, 3.188, 19.619], [9.355, 6.634, 19.528], [3.688, 6.714, 19.467], [6.646, 3.201, 21.939], [10.433, 6.701, 23.324], [10.254, 6.81, 17.348], [10.069, 4.549, 15.833], [7.952, 1.417, 20.108], [10.431, 8.501, 19.364], [9.172, 3.199, 21.745], [1.035, 5.088, 17.274], [1.026, 1.314, 17.449], [7.763, 4.951, 22.228], [3.707, 10.135, 19.477], [9.175, 10.199, 21.744], [1.076, 4.951, 23.75], [0.06, 9.969, 16.816], [9.226, 10.19, 19.648], [1.076, 1.45, 23.756], [6.332, 8.452, 23.754], [6.649, 10.2, 21.936], [5.175, 3.201, 23.326], [4.24, 7.043, 14.965], [8.024, 10.183, 18.086], [6.651, 6.702, 21.942], [5.183, 10.199, 23.327], [1.399, 10.201, 21.94], [3.926, 10.197, 21.745], [7.962, 8.446, 20.101], [9.176, 6.702, 21.742], [6.562, 5.166, 16.511], [2.518, 8.452, 22.228], [2.512, 1.451, 22.229], [2.869, 1.468, 20.068], [2.831, 4.922, 20.114], [1.402, 6.702, 21.934], [2.139, 6.65, 18.089], [10.426, 3.199, 23.328], [2.13, 10.194, 18.137], [7.768, 8.451, 22.23], [1.083, 8.449, 23.751], [10.011, 1.777, 15.928], [4.339, 4.84, 17.943], [4.299, 1.478, 17.789], [5.455, 1.164, 12.681], [8.35, 6.273, 16.208], [6.755, 8.117, 16.669], [6.638, 1.058, 16.405], [4.632, 4.961, 15.742], [4.145, 10.252, 15.305], [9.676, 9.761, 14.358], [2.734, 8.437, 20.156], [5.716, 4.713, 13.466], [4.397, 8.411, 18.323], [6.17, 2.66, 13.848], [7.856, 3.178, 18.148], [5.48, 8.776, 15.236], [2.39, 5.466, 15.657], [1.82, 8.146, 15.589], [9.506, 3.137, 14.865], [1.234, 10.081, 14.789], [8.471, 0.128, 15.978], [4.004, 1.318, 16.03]]}, "structure_after_r2SCAN": {"cell_angstrom": [10.5, 10.5, 29.0], "elements": "Si O Si O O O O O O Si O O Si O O O Si O O O Si O O O Si O O O O O Si O Si Si Si Si Si Si O O O O O Si Si O O O Si O O Si O Si Si O O Si O Si O O O O Si O O O O O Si O O Hf O O O O O O O O Hf Hf O Hf O O Hf O O O O O O O O O Hf Hf Hf Hf Hf Hf Hf O Hf O O O O O Hf Hf Hf Hf O O O Hf O O O Hf O O O Hf O O O O O Hf Hf O O O O Hf O Hf O O O O O In O O In O O O O O In O In O O Ge In In Ge", "tags": "001010011000010001111111000001010000111000110110110101100110010001101110211221221112112121212112221212111221111211212211222211222212122112121221111111111111111111111", "positions_angstrom": [[4.132, 8.754, 5.946], [2.688, 8.373, 5.244], [2.178, 6.642, 14.6], [7.721, 10.191, 6.307], [8.678, 6.782, 14.335], [3.812, 10.216, 6.554], [1.936, 1.716, 6.064], [4.061, 2.815, 10.255], [3.284, 8.288, 11.891], [5.612, 3.394, 6.658], [0.353, 2.418, 8.154], [10.269, 0.332, 6.66], [8.254, 7.881, 8.482], [9.258, 2.846, 10.365], [8.756, 3.938, 7.916], [3.432, 5.638, 8.364], [9.342, 2.672, 8.748], [1.835, 1.606, 10.68], [3.857, 5.706, 11.681], [6.36, 1.713, 10.229], [5.429, 5.388, 11.948], [6.192, 6.892, 11.96], [7.902, 1.268, 12.189], [1.781, 6.537, 10.38], [0.407, 1.832, 6.616], [3.043, 1.366, 8.334], [9.001, 9.326, 8.464], [4.945, 4.82, 6.235], [0.233, 7.231, 5.566], [1.669, 6.618, 13.048], [9.237, 6.753, 6.004], [3.644, 8.038, 9.415], [8.638, 3.799, 6.29], [2.546, 6.866, 8.989], [3.883, 5.871, 6.809], [1.753, 7.31, 6.092], [2.656, 6.763, 11.763], [6.498, 0.689, 11.522], [1.609, 9.524, 10.234], [9.83, 2.774, 5.789], [2.514, 5.866, 5.914], [5.71, 3.415, 8.262], [7.517, 5.993, 17.499], [1.122, 0.236, 11.214], [7.04, 8.724, 6.088], [6.026, 4.424, 10.756], [1.67, -0.065, 12.667], [8.46, 1.379, 8.27], [5.599, 3.119, 9.858], [10.047, 0.487, 11.131], [4.424, 7.41, 6.834], [8.532, 8.24, 13.738], [5.634, 8.903, 5.284], [7.202, 8.035, 11.284], [9.319, 1.831, 11.654], [9.16, 6.843, 7.627], [8.917, 5.226, 5.576], [3.236, 1.484, 9.917], [7.739, 7.396, 9.905], [3.354, 1.25, 6.765], [6.888, 8.104, 7.61], [7.148, 9.082, 14.13], [7.098, 3.296, 5.993], [4.581, 2.198, 6.254], [8.854, 0.055, 7.42], [10.067, 2.484, 12.965], [3.971, 0.074, 10.411], [1.863, 7.658, 7.711], [8.575, 8.162, 12.13], [6.581, 9.563, 11.146], [3.192, 9.153, 10.484], [8.114, 7.74, 5.341], [8.66, 1.019, 23.118], [6.107, 1.105, 17.795], [1.724, 0.983, 15.416], [5.851, 1.017, 23.169], [8.661, 4.522, 23.116], [5.384, 6.188, 18.876], [0.921, 2.768, 21.357], [3.416, 8.018, 23.12], [1.494, 2.84, 17.458], [9.931, 1.128, 18.818], [0.818, 8.011, 17.644], [9.955, 9.766, 22.745], [7.521, 4.513, 19.58], [3.186, 2.84, 18.815], [3.411, 1.024, 23.114], [9.959, 4.378, 18.671], [7.288, 1.019, 21.646], [5.202, 2.692, 18.822], [3.452, 6.267, 21.16], [4.071, 2.569, 14.823], [8.667, 8.02, 23.119], [7.856, 3.467, 14.274], [5.283, 9.955, 18.737], [3.408, 4.522, 23.12], [5.85, 4.517, 23.17], [3.446, 2.775, 21.16], [6.044, 4.443, 18.005], [4.705, 6.268, 22.745], [6.018, 8.008, 17.943], [2.04, 4.52, 21.644], [8.74, 2.784, 19.096], [8.866, 6.227, 18.946], [3.388, 6.264, 18.958], [6.171, 2.769, 21.356], [9.958, 6.268, 22.741], [10.012, 6.446, 17.184], [9.932, 4.219, 15.565], [7.476, 0.984, 19.5], [9.986, 8.058, 19.167], [8.697, 2.767, 21.162], [0.761, 4.746, 17.05], [0.702, 0.917, 17.236], [7.288, 4.519, 21.645], [3.333, 9.731, 18.971], [8.7, 9.767, 21.161], [0.602, 4.519, 23.167], [-0.545, 9.672, 17.103], [8.785, 9.761, 18.976], [0.601, 1.018, 23.173], [5.857, 8.02, 23.171], [6.174, 9.768, 21.353], [4.701, 2.769, 22.743], [3.811, 6.83, 14.574], [7.394, 9.762, 17.478], [6.176, 6.27, 21.359], [4.708, 9.767, 22.744], [0.924, 9.769, 21.357], [3.451, 9.765, 21.162], [7.503, 7.999, 19.461], [8.701, 6.27, 21.159], [6.067, 4.466, 15.971], [2.043, 8.02, 21.646], [2.037, 1.019, 21.646], [2.367, 1.05, 19.46], [2.339, 4.52, 19.558], [0.927, 6.27, 21.351], [1.925, 6.307, 17.578], [9.951, 2.767, 22.746], [1.888, 9.802, 17.528], [7.293, 8.019, 21.647], [0.608, 8.017, 23.168], [9.633, 1.468, 15.713], [3.926, 4.517, 17.544], [3.954, 1.159, 17.227], [5.467, 1.016, 12.701], [7.918, 5.358, 15.494], [6.086, 7.583, 16.072], [6.432, 1.023, 15.751], [4.157, 4.714, 15.242], [3.702, 9.952, 14.796], [9.633, 9.33, 14.303], [2.172, 8.03, 19.521], [5.454, 4.577, 13.36], [3.993, 8.021, 17.927], [6.06, 2.454, 14.061], [7.468, 2.798, 17.596], [5.146, 8.53, 14.574], [2.026, 5.149, 15.254], [1.414, 7.842, 15.407], [9.449, 2.827, 14.581], [1.258, 9.658, 14.394], [8.22, -0.165, 15.612], [3.512, 1.051, 15.507]]}, "run_times": ["melt and quench of 2 cells with the learned potential PET-MAD, 64 runs (165 atoms): 2,403 to 6,592 s each on 4 vCPUs (AMD EPYC, Intel Xeon).", "r²SCAN relaxation, 128 runs (165 atoms): 144 to 1,420 s each on 16 vCPUs (AMD EPYC, Intel Xeon).", "HSE06 single point, 4 runs (165 atoms): 436 to 690 s each on 16 vCPUs (AMD EPYC, Intel Xeon)."]}